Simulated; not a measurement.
{"formula": "Na2Pd(NO2)4", "space_group": "Pna2_1", "property": "Bader charges", "method": {"name": "r²SCAN, with Bader's analysis of the density", "program": "our DFT code", "known_error": "In our tests on over 100 crystals, our DFT code's and VASP's mean charges of an element differed by 0.01 e in the median, and by about 0.3 e at most, in perchlorates, where our DFT code's match a calculation with all the electrons."}, "notes": ["A Bader charge is not an oxidation state: in a salt it's usually smaller, and in an alloy it also counts how the atoms share the space.", "Our own script averages the atoms' charges, and gives any maximum of the density on a bond between two like atoms of a non-metal or metalloid to those atoms.", "The remaining notes are on the crystal's structure and ground state.", "In our tests on compounds of Rh, Ir, Pd, Pt or Au with oxygen or a halogen, the gap in r²SCAN was typically 30 to 50% narrower than HSE06's, which may itself be too wide."], "structure": {"cell": {"a": 15.305, "b": 4.569, "c": 11.223}, "sites": [["Na", "4a", 0.0849, 0.2259, 0], ["Na", "4a", 0.1668, 0.7316, 0.3489], ["Pd", "4a", 0.1243, 0.5002, 0.6741], ["N", "4a", 0.0018, 0.4181, 0.7342], ["N", "4a", 0.1021, 0.217, 0.5355], ["N", "4a", 0.1472, 0.7784, 0.814], ["N", "4a", 0.2466, 0.5902, 0.6155], ["O", "4a", 0.0085, 0.7186, 0.3285], ["O", "4a", 0.0561, 0.0001, 0.5551], ["O", "4a", 0.0629, 0.5046, 0.177], ["O", "4a", 0.1155, 0.7348, 0.914], ["O", "4a", 0.1375, 0.2478, 0.4369], ["O", "4a", 0.1904, 1.0021, 0.7949], ["O", "4a", 0.1885, 0.0057, 0.1708], ["O", "4a", 0.2436, 0.2437, 0.0256]], "relaxed_in": "r²SCAN", "starting_structure": "a measured one from the Crystallography Open Database"}, "values": {"mean_charges_e": {"Na": 0.91, "Pd": 0.86, "N": 0.49, "O": -0.58}, "mean_basin_volumes_Å3": {"Na": 8.9, "Pd": 16.8, "N": 8.0, "O": 16.1}}, "ground_state": {"method": "r²SCAN", "program": "our DFT code", "energy_above_hull_meV_per_atom": 88, "magnetic_order": "none"}, "run_times": {"this_property": ["Our DFT code, r²SCAN single point with Bader charges (60 atoms, 60 k-points): 72 s on 16 vCPUs (Intel Xeon)."]}}